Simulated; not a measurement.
{"formula": "Al2GeO4F2", "space_group": "Pnma", "property": "point defect", "of": {"defect": "Ge on Al's site"}, "method": {"name": "HSE06 supercell at one k-point, with the atoms held where r²SCAN left them after a search in PBEsol, and corrected for its size", "program": "VASP 6.6.1, with our DFT code for the band gap and the permittivities, and pydefect 0.10.1 for the correction"}, "notes": ["Charges from +1 to −1 were calculated, in a supercell of 72 atoms whose images lie 9.5 Å apart. There, at one mean-value k-point, away from Γ, VASP relaxed eleven defect structures with PBEsol, and then, with r²SCAN, the best at each charge that the defect held. A relaxation stops, often at its first step in the second functional, once it is predicted to gain under 4 meV more in the first or 8 meV in the second, and that gain is counted. One that runs out of steps may have up to 50 meV left. The size correction (after Kumagai and Oba) uses a static permittivity of 6.6 to 7.0 by axis.", "Only the nearest neighbours are listed, so longer bonds may be left out.", "The remaining notes are on the crystal's structure and ground state.", "The gap in r²SCAN is typically 20 to 30% too narrow, by our tests."], "caution": "Some of these results are doubtful; see the notes after them.", "values": {"host_band_gap_eV": 6.47, "stable_charges": [1, -1], "transition_levels": [{"charges": "+1/-1", "above_valence_band_eV": 5.21, "below_conduction_band_eV": 1.26}]}, "structure": {"cell": {"a": 8.988, "b": 8.529, "c": 4.758}, "sites": [["Al", "8d", 0.131, 0.082, 0.093], ["Ge", "4c", 0.4399, 0.25, 0.9003], ["O", "4c", 0.0345, 0.25, 0.2786], ["O", "4c", 0.2462, 0.25, 0.9563], ["O", "8d", 0.0088, 0.5838, 0.2063], ["F", "8d", 0.249, 0.5534, 0.8959]], "relaxed_in": "r²SCAN", "starting_structure": "a measured one from the Crystallography Open Database"}, "ground_state": {"method": "r²SCAN", "program": "our DFT code", "energy_above_hull_meV_per_atom": 0, "magnetic_order": "none"}, "notes_on_the_results": {"notes": ["VASP then ran HSE06 on three of the defect's structures and on the perfect cell, with the atoms held. Those are the states that were stable in r²SCAN or might become so, and the hybrid hasn't tested any other charge. The valence-band top is the perfect cell's highest level, moved by r²SCAN's step from its k-point to the true top, and the gap of 6.5 eV is HSE06's by our DFT code.", "As the Fermi level rises through the gap, the defect's charge goes from +1 to −1. (+1/−1) lies 5.21 eV above the valence-band top and 1.26 eV below the conduction-band bottom. It takes more than one electron at once (negative U), and there the charge 0 lies 0.17 eV higher.", "Counting from the valence-band top, the study from r²SCAN's energies, in the same gap, has (+1/−1) at 5.21 eV.", "At a charge of +1, it has 4 O at 1.87 Å and 2 F at 1.86 Å, where Al had 2 F at 1.82 Å and 4 O at 1.87 to 1.90 Å. At a charge of −1, it has 4 O at 2.10 to 2.18 Å and 2 F at 2.17 to 2.20 Å, where Al had 2 F at 1.82 Å and 4 O at 1.87 to 1.90 Å.", "HSE06 often makes so wide a gap too narrow, by a few tenths of an eV or, in the widest, by over 2 eV, so levels may lie further from one edge or both than is given, and one just inside the true gap may be missed."], "on_the_method": {"known_error": "This sort of defect wasn't checked systematically, but donors' levels deeper than 0.1 eV were 0.3 eV from measured ones on average, and anion vacancies' 0.5 eV."}}, "run_times": {"this_property": ["Our DFT code, r²SCAN single point (36 atoms, 24 k-points): 13 s on 4 vCPUs (AMD EPYC).", "Our DFT code, HSE06 single point (36 atoms, 16 k-points): 64 s on 16 vCPUs (AMD EPYC).", "Our DFT code, r²SCAN single point with band energies (36 atoms, 54 k-points, bands at 4 k-points): 11 s on 16 vCPUs (AMD EPYC).", "Our DFT code, r²SCAN DFPT Γ-point phonons, permittivity and Born charges with their ground state (36 atoms, 24 k-points, further k-points of its own for the field's response): 81 s on 16 vCPUs (AMD EPYC).", "pydefect, finite-size charge corrections, 12 runs: 2 s each on 4 vCPUs (AMD EPYC), summing to 24 s.", "Its runs, timed or not, include those on the perfect crystal, and the semilocal search for the defect's structures."]}}